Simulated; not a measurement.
{"series": "added F (1 for each (1×1) cell), on bare (100) faces of the class: group IV", "what_changes": "the material, and with it the slab's cell and thickness", "about": "These values are gathered from the members' own records, and the series may have further members that aren't given here. A pair of members is compared in the methods that have both. The methods disagree on it if two put it in opposite orders, each by more than any stated margin, and it's otherwise too close to tell if one is within that margin. Signs are counted likewise. A percentage is null where the mean size is within the margin. Agreement between methods doesn't show that they're right.", "quantities": [{"quantity": "the mean energy of 1/2 F₂(g) → F(surface), in eV", "methods_and_checks": ["r²SCAN+rVV10, on the lowest structures that a search on learned potentials and DFT's relaxations found. A mean or a change counts from the starting surface. RPBE, rev-vdW-DF2 and HSE06 are single points on the r²SCAN+rVV10 structures and lattice, and of those only rev-vdW-DF2 has dispersion. The cell keeps the untreated lattice, so a modified layer can be strained. Energies have no zero-point, thermal or spin–orbit terms, and none is a barrier. Against measurements, r²SCAN+rVV10 overbound atoms on metals by a mean 12% of their bonds (28% for halogens), where RPBE erred by 5%, and its shifts of levels were off by 38%. Both missed our marks. No binding energy was checked on a semiconductor."], "members": [{"member": "bare Ge(100), with buckled dimers (p(2×2)), at 6.3 per nm²", "note": "The added atoms lie on the surface, and break none of its back bonds.", "r²SCAN+rVV10": -3.75, "RPBE": -3.28, "rev-vdW-DF2": -3.44, "HSE06": -3.64}, {"member": "bare Si(100), with buckled dimers (p(2×2)), at 6.8 per nm²", "note": "The added atoms lie on the surface, and break none of its back bonds.", "r²SCAN+rVV10": -4.87, "RPBE": -4.38, "rev-vdW-DF2": -4.59, "HSE06": -4.78}, {"member": "bare Si₀.₅Ge₀.₅(100), with buckled dimers (p(2×2)), at 6.5 per nm²", "note": "Back bonds broken in the cell: 12. Added atoms that lie beneath a neighbour: 0. Atoms other than H, N, O, S and halogens that lie over 1.2 Å from the starting places that they best match: 2 Ge (up to 5.1 Å) and 3 Si (up to 5.0 Å; 1 lifted by over 1.5 Å, and at most 2.6). New bonds among the surface's own atoms: 4 Ge–Ge, 3 Si–Si and 3 Ge–Si.", "r²SCAN+rVV10": -4.58, "RPBE": -4.11, "rev-vdW-DF2": -4.32, "HSE06": -4.46}, {"member": "bare diamond(100), with symmetric dimers (2×1), at 15.8 per nm²", "note": "The added atoms lie on the surface, and break none of its back bonds.", "r²SCAN+rVV10": -3.81, "RPBE": -3.24, "rev-vdW-DF2": -3.58, "HSE06": -3.72}], "agreement": {"margin": 0.03, "all methods": {"on_each_member's_sign": {"agree": 4, "disagree": 0}, "on_each_pair's_order": {"agree": 5, "disagree": 1}}, "RPBE against r²SCAN+rVV10": {"on_each_member's_sign": {"agree": 4, "disagree": 0}, "on_each_pair's_order": {"agree": 5, "disagree": 1}, "mean_difference": 0.5, "mean_absolute_difference_as_percent_of_the_mean_size": 11.8, "mean_absolute_difference_in_changes_between_members_as_percent_of_their_mean_size": 7.7}, "rev-vdW-DF2 against r²SCAN+rVV10": {"on_each_member's_sign": {"agree": 4, "disagree": 0}, "on_each_pair's_order": {"agree": 6, "disagree": 0}, "mean_difference": 0.27, "mean_absolute_difference_as_percent_of_the_mean_size": 6.3, "mean_absolute_difference_in_changes_between_members_as_percent_of_their_mean_size": 6.3}, "HSE06 against r²SCAN+rVV10": {"on_each_member's_sign": {"agree": 4, "disagree": 0}, "on_each_pair's_order": {"agree": 6, "disagree": 0}, "mean_difference": 0.102, "mean_absolute_difference_as_percent_of_the_mean_size": 2.4, "mean_absolute_difference_in_changes_between_members_as_percent_of_their_mean_size": 2.7}}}, {"quantity": "the rise of the vacuum level over the slab's inside, in eV", "methods_and_checks": [{"for": ["bare Ge(100), with buckled dimers (p(2×2)), at 6.3 per nm²", "bare Si(100), with buckled dimers (p(2×2)), at 6.8 per nm²", "bare diamond(100), with symmetric dimers (2×1), at 15.8 per nm²"], "about": "r²SCAN+rVV10, on the lowest structures that a search on learned potentials and DFT's relaxations found. A mean or a change counts from the starting surface. RPBE, rev-vdW-DF2 and HSE06 are single points on the r²SCAN+rVV10 structures and lattice, and of those only rev-vdW-DF2 has dispersion. The cell keeps the untreated lattice, so a modified layer can be strained. Energies have no zero-point, thermal or spin–orbit terms, and none is a barrier. Against measurements, r²SCAN+rVV10 overbound atoms on metals by a mean 12% of their bonds (28% for halogens), where RPBE erred by 5%, and its shifts of levels were off by 38%. Both missed our marks. No binding energy was checked on a semiconductor."}, {"for": ["bare Si₀.₅Ge₀.₅(100), with buckled dimers (p(2×2)), at 6.5 per nm²"], "about": "r²SCAN+rVV10, on the lowest structures that a search on learned potentials and DFT's relaxations found. A mean or a change counts from the starting surface. RPBE, rev-vdW-DF2 and HSE06 are single points on the r²SCAN+rVV10 structures and lattice, and of those only rev-vdW-DF2 has dispersion. The cell keeps the untreated lattice, so a modified layer can be strained. Energies have no zero-point, thermal or spin–orbit terms, and none is a barrier. Against measurements, r²SCAN+rVV10 overbound atoms on metals by a mean 12% of their bonds (28% for halogens), where RPBE erred by 5%, and its shifts of levels were off by 38%. Both missed our marks. No binding energy was checked on a semiconductor. A rebuilt layer's shift of levels depends on the structure that its search ended in, which all the methods share. In 76 such layers a second search moved it by a mean 22% (0.24 eV) in r²SCAN+rVV10, and by up to 2 eV, with a change of sign. It moved 78 plain overlayers' shifts by a mean 4%, and seven of those by 0.05 to 0.5 eV."}], "members": [{"member": "bare Ge(100), with buckled dimers (p(2×2)), at 6.3 per nm²", "r²SCAN+rVV10": 2.2, "RPBE": 2.18, "rev-vdW-DF2": 2.24, "HSE06": 2.4}, {"member": "bare Si(100), with buckled dimers (p(2×2)), at 6.8 per nm²", "r²SCAN+rVV10": 1.19, "RPBE": 1.18, "rev-vdW-DF2": 1.24, "HSE06": 1.34}, {"member": "bare Si₀.₅Ge₀.₅(100), with buckled dimers (p(2×2)), at 6.5 per nm²", "r²SCAN+rVV10": 0.89, "RPBE": 0.91, "rev-vdW-DF2": 0.96, "HSE06": 1.0}, {"member": "bare diamond(100), with symmetric dimers (2×1), at 15.8 per nm²", "r²SCAN+rVV10": 1.54, "RPBE": 1.37, "rev-vdW-DF2": 1.39, "HSE06": 1.71}], "agreement": {"margin": 0.03, "all methods": {"on_each_member's_sign": {"agree": 4, "disagree": 0}, "on_each_pair's_order": {"agree": 6, "disagree": 0}}, "RPBE against r²SCAN+rVV10": {"on_each_member's_sign": {"agree": 4, "disagree": 0}, "on_each_pair's_order": {"agree": 6, "disagree": 0}, "mean_difference": -0.045, "mean_absolute_difference_as_percent_of_the_mean_size": 3.8, "mean_absolute_difference_in_changes_between_members_as_percent_of_their_mean_size": 13.6}, "rev-vdW-DF2 against r²SCAN+rVV10": {"on_each_member's_sign": {"agree": 4, "disagree": 0}, "on_each_pair's_order": {"agree": 6, "disagree": 0}, "mean_difference": 0.0025, "mean_absolute_difference_as_percent_of_the_mean_size": 5.3, "mean_absolute_difference_in_changes_between_members_as_percent_of_their_mean_size": 15.7}, "HSE06 against r²SCAN+rVV10": {"on_each_member's_sign": {"agree": 4, "disagree": 0}, "on_each_pair's_order": {"agree": 6, "disagree": 0}, "mean_difference": 0.157, "mean_absolute_difference_as_percent_of_the_mean_size": 10.8, "mean_absolute_difference_in_changes_between_members_as_percent_of_their_mean_size": 6.8}}}]}